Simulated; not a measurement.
{"formula": "Rb4LiMn3Br12", "space_group": "Im-3m", "property": "electric field gradients and quadrupole couplings", "method": {"name": "r²SCAN+U+rVV10 (U = 1.7 eV on Mn)", "program": "dft", "known_error": "In our tests on 74 crystals, none a known magnet or with a U, 83 quadrupole couplings lay typically 10% from the measured ones, but small ones can be far off, and in four salts with nearly degenerate d orbitals Fe's Mössbauer splittings were mostly 1.6 to 3 times too large."}, "notes": ["The gradients are for atoms at rest. Vzz is the tensor's principal value of largest size. A coupling is the size of eQVzz/h, for the isotope's tabulated quadrupole moment Q (Stone, IAEA, INDC(NDS)-0833, 2021). A site's number counts its element's sites in the structure's order.", "The gradients are those of the magnetic state, whose order, uneven filling of the orbitals or slight distortion can give a site a gradient or an asymmetry that the structure's symmetry forbids. Where it makes a site's atoms differ, the largest is given. An NQR line leaves out the hyperfine field of that order, which would split it.", "The remaining notes are on the crystal's structure and ground state.", "r²SCAN+U+rVV10 can choose the wrong magnetic order, or give one to a crystal that really has none."], "caution": "Some of these results are doubtful; see the notes after them.", "structure": {"cell": {"a": 10.57}, "sites": [["Rb", "8c", 0.25, 0.25, 0.25], ["Li", "2a", 0, 0, 0], ["Mn", "6b", 0, 0.5, 0.5], ["Br", "12d", 0.25, 0, 0.5], ["Br", "12e", 0.2562, 0, 0]], "relaxed_in": "r²SCAN+U+rVV10 (U = 1.7 eV on Mn)", "starting_structure": "a calculated one from the Alexandria database"}, "values": {"sites": {"Rb": {"Vzz_1e21_V_per_m2": -0.6, "asymmetry": 0.0, "isotope": "87Rb", "quadrupole_coupling_size_MHz": 1.93, "highest_NQR_line_MHz": 0.963}, "Li": {"Vzz_1e21_V_per_m2": 0.0}, "Mn": {"Vzz_1e21_V_per_m2": -2.69, "asymmetry": 0.0, "isotope": "55Mn", "quadrupole_coupling_size_MHz": 21.5, "highest_NQR_line_MHz": 6.45}, "Br1": {"Vzz_1e21_V_per_m2": 28.6, "asymmetry": 0.0, "Vzz_axis": "along ⟨100⟩ (towards a neighbouring Mn)", "isotope": "79Br", "quadrupole_coupling_size_MHz": 214, "highest_NQR_line_MHz": 107}, "Br2": {"Vzz_1e21_V_per_m2": 22.7, "asymmetry": 0.0, "Vzz_axis": "along ⟨100⟩ (along its bonds to Li and Mn)", "isotope": "79Br", "quadrupole_coupling_size_MHz": 169, "highest_NQR_line_MHz": 84.6}}}, "ground_state": {"method": "r²SCAN+U+rVV10", "program": "dft", "energy_above_hull_meV_per_atom": 22, "magnetic_order": "ferromagnetic"}, "notes_on_the_results": {"notes": ["By Löwdin's projections, Br1's p orbital along the axis of Vzz holds 1.74 electrons, and the two across it 1.95 each on average; Br2's p orbital along the axis of Vzz holds 1.77 electrons, and the two across it 1.94 each on average. These counts move charge from anions to cations, so they compare only between sites with like neighbours, and to about 0.03 electron. In our tests such counts followed large changes of a gradient, but not always those of about 10%.", "At Rb and Mn, a coarser mesh of k-points may change the gradient by up to a quarter, or by 0.04 × 10²¹ V/m² where it is small.", "The remaining notes are on the crystal's structure and ground state.", "The electrons with a U may settle in several states, and this is the lowest that a search found in this cell.", "The ground state's Fermi level lies about 0.3 eV below a gap of about 2.9 eV, with 1 hole between them for every 20 atoms. A functional without exact exchange, or a high symmetry, can spread out a carrier that the real crystal traps.", "The crystal comes out as a metal with its U, which suits insulators: a U favours moments, and an order of charges or orbitals that would open a gap can be missed."]}, "run_times": {"this_property": ["r²SCAN+U+rVV10 single point with electric field gradients, 2 runs (20 atoms, spin-polarised): 35 s (6×6×6 k-mesh) and 62 s (7×7×7 k-mesh) on 16 vCPUs (Intel Xeon).", "r²SCAN+U+rVV10 single point (20 atoms, 256 k-points, spin-polarised): 81 s on 16 vCPUs (Intel Xeon).", "Together these used 47 vCPU-minutes."]}}